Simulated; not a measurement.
{"formula": "Mo5Si3", "space_group": "I4/mcm", "property": "dilute substitutional solute", "of": {"solute": "Nb"}, "method": {"name": "r²SCAN supercell, relaxed in a fixed cell and corrected for its strain", "program": "dft", "known_error": "In pure non-magnetic metals, plain r²SCAN missed 22 measured heats of solution by 0.13 eV on average and up to 0.5, 32 changes of volume by 0.6 Å³ and up to 3.8, with transition metals' the worst, and 18 bindings with a vacancy by 0.07 eV and up to 0.2, and all three heats at saturation were 0.3 to 0.7 eV too high; no compound was checked."}, "notes": ["One atom of Nb took the place of one of Mo or Si in a supercell of 48 atoms that repeats every 9.6 Å, and the atoms were relaxed in the fixed cell. Each of four unlike sites was calculated.", "No site between the atoms was calculated. Each relaxation kept its starting symmetry, so a lower form with less would have been missed. Zero-point motion and the entropy of vibrations are left out.", "An element's sites are numbered in the order in which the structure lists them."], "structure": {"cell": {"a": 9.64, "c": 4.895}, "sites": [["Mo", "4b", 0, 0.5, 0.25], ["Mo", "16k", 0.0768, 0.2239, 0], ["Si", "4a", 0, 0, 0.25], ["Si", "8h", 0.1672, 0.6672, 0]], "relaxed_in": "r²SCAN", "starting_structure": "a measured one from the Crystallography Open Database"}, "values": {"replaces": "Mo", "site": ["Mo", "16k", 0.0768, 0.2239, 0], "heat_of_solution_from_its_element_eV": -0.9, "chemical_potential_of_the_replaced_atom_for_that_heat_from_its_element_eV": -0.31, "heat_of_solution_at_saturation_eV": 0.0, "change_of_volume_Å3_per_solute_atom": 2.6}, "ground_state": {"method": "r²SCAN", "program": "dft", "energy_above_hull_meV_per_atom": 0, "magnetic_order": "none"}, "notes_on_the_results": {"notes": ["Its heat of solution on Mo2 is −0.90 eV, counted from bcc Nb (space group Im-3m), so dissolving it gives off heat. That is for the growth of the host that favours the solute most, with a chemical potential, counted from the element at 0 K, of −0.31 eV for Mo, in equilibrium with solid MoSi₂ from the Materials Project. It would be −0.58 eV on Mo1, 1.34 eV on Si2 and 2.62 eV on Si1, in the growth that favours each. So those differences aren't site preferences. In a growth in which the host is poorest in Mo, the Nb prefers the site of Mo2 to that of Si2 by 2.43 eV. In a growth in which the host is poorest in Si, the Nb prefers the site of Mo2 to that of Si2 by 2.12 eV. At saturation the heat on Mo2 is 0.00 eV, with chemical potentials, counted from the elements at 0 K, of −0.90 eV for Nb and −0.31 eV for Mo, in equilibrium with solid MoSi₂ from the Materials Project and solid NbMoSi from OQMD. That heat depends on how stable solid NbMoSi really is, for which only a predicted structure was used. With little or no cost even then, it may dissolve far beyond the dilute limit, or form a compound that isn't listed.", "Relaxing moves the nearest atoms: 6 Si by 0.03 Å outwards on average; 5 Mo by 0.01 Å outwards on average. By the cell's stress and the host's bulk modulus, each atom of Nb would swell the crystal by 2.6 Å³, or 19% of a mean atom's volume. The Nb has next to no moment."]}, "run_times": {"this_property": ["Choice of a supercell: 2 s on 16 vCPUs (AMD EPYC).", "r²SCAN single point, 11 runs: from 32 s (48 atoms, 3×3×3 k-mesh, spin-polarised) to 2.3 min (48 atoms, 200 k-points) on 16 vCPUs (AMD EPYC), summing to 11 min.", "r²SCAN relaxation in a fixed cell, 8 runs (48 atoms, 3×3×3 k-mesh): from 22 s (4 steps) to 40 s (6 steps) on 16 vCPUs (AMD EPYC), summing to 4.0 min.", "Together these used 4.1 vCPU-hours.", "Its runs, timed or not, include those on the perfect crystal, but not any shared ones behind its elements' energies and its competing phases."]}}